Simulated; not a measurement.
{"material": "amorphous SiO₂/largely crystalline HfO₂ with an oxide layer of Nd, at 3.6×10¹⁴ cations/cm²", "family": "thinner and thicker dipole layers between amorphous silica and largely crystalline hafnia", "design": {"dopant": "Nd", "codopant": null, "share": 50, "cations": 4}, "added_cations_1e14_per_cm2": {"Nd": 3.63}, "method": "Learned potentials made this structure. NEP89 quenched the two films, and PET-MAD relaxed them, and then, with every mass set to 25 u, melted the middle of the stack at 5000 K, held it at 3200 K for 4.5 ps, cooled it to 1400 K in 9 ps and then to 100 K, and relaxed it. r²SCAN in our DFT code at 500 eV (PAW, Γ point, dipole correction) then relaxed it for up to 12 steps, towards 0.12 eV/Å. Atoms tagged 0 stayed where the potentials put them, and those tagged 2 moved as one body. The undoped stacks' and crystalline oxides' values were calculated beforehand in our DFT code, with the same PAW files. A threshold shift is the vacuum step of a blank, which is the same stack with a layer of HfO₂, less this stack's. The learned potential is poor for open 4f shells, so it melted La in place of Nd, and only the DFT relaxation tells the two apart. There Nd is trivalent, with its 4f electrons held in the core, so their levels are left out of the gap. The blank's layer has as many cations as this one. What HSE06 adds to the blank is taken from a blank with eight. No cell was tested for whether bonds still join the silica to the hafnia.", "check_against_measurements": "At this dose the method failed its check. With La, Al and Y, mean shifts from the blank were 0.165 V off, where predicting no shift gives 0.166, though the three came out in the measured order. From the stack with no layer, which wasn't the check's zero, they were 0.05 V off. The measured values were interpolated or scaled from other doses, and the other elements and quantities are unchecked at this one. No measured shift was compared for Nd.", "limits": "There is no silicon channel, gate metal or fixed charge, and the layer was put at the interface by hand. The potentials have no explicit long-range electrostatics. PET-MAD's energies favour large dipoles more than r²SCAN's do, so it probably exaggerates differences between layers. The slab's free faces can set its gap. The melt's height is fixed by an assumed volume for each oxide, which the added thickness mostly repeats.", "note": "This is one small glass. Its step scatters from glass to glass by 0.6 to 1.2 V, depending on the layer, so only the mean of many is a prediction. A state's shares are as our DFT code divides it among the atoms, and another division would give other shares.", "caution": "Some of these results are doubtful; see the notes after them.", "zero_of_the_shifts": "The blank only adds HfO₂ to HfO₂, which should shift nothing, yet its vacuum step lies 0.21 ± 0.05 V from that of the stack with no layer, for an unknown cause. So the zero of these shifts is unsure by about that much, and those from the blank were mostly more negative than the measured ones.", "threshold_shift_of_all_cells_V": {"mean": -0.3, "standard_error": 0.073, "cells": 127, "mean_from_the_stack_with_no_layer": -0.086}, "r2SCAN": {"vacuum_step_hafnia_less_silica_eV": -0.238, "slab_gap_eV": 4.125, "highest_filled_state_shares": {"Si": 0.0, "O": 0.95, "Hf": 0.05, "Nd": 0.0}, "lowest_empty_state_shares": {"Si": 0.08, "O": 0.54, "Hf": 0.33, "Nd": 0.05}, "threshold_shift_V": -0.774, "largest_force_left_eV_per_angstrom": 0.631, "dopants": {"Nd": {"effective_coordination_number": 4.74, "oxygen_bond_angstrom": 2.391, "share_of_its_oxygens_on_Si": 0.32, "share_of_its_oxygens_on_Hf": 0.77}}, "Si_O_Si_bridges": 41, "oxygens_on_one_Si": 14, "O_O_bonds": 0}, "structure_from_the_learned_potentials": {"cell_angstrom": [10.5, 10.5, 28.0], "elements": "Si O Si Si Si O O O O Si O O Si O O O O O Si O O Si O O Si Si O Si O Si O O O O Si O O Si O Si O O O Si Si O Si Si Si O Si O O O Si O O O O O O O O Si O O O O O Si O O Hf O Hf O O O O O O Hf O O O Hf Hf O Hf O O Hf Hf Hf O O Hf O Hf O O Hf Hf Hf O Hf O O O Hf O O Hf Hf Hf O O O O O O Hf O O Hf O O O O O O O O O O Hf O O Hf Hf O O O O Nd O Nd Nd O O O Nd O O", "tags": "0000100111000100000111001101100111011011100001101100001110011011110010002212121222122121222221112111211221222211221221211221112222211111121111111111111111", "positions_angstrom": [[8.664, 9.329, 6.239], [10.185, 8.838, 6.178], [7.684, 6.596, 6.092], [7.259, 2.282, 8.518], [8.456, 10.268, 10.111], [2.057, 10.131, 6.16], [5.978, 1.662, 7.724], [5.397, 5.532, 10.434], [5.129, 8.016, 11.802], [2.805, 2.366, 9.122], [9.453, 3.037, 5.245], [3.985, 9.291, 7.635], [4.941, 5.082, 6.265], [9.898, 10.15, 9.385], [10.035, 4.465, 7.494], [1.264, 8.725, 8.224], [8.048, 9.364, 7.759], [1.68, 3.224, 8.291], [7.469, 8.053, 8.558], [3.406, 10.344, 12.173], [3.685, 7.381, 9.777], [2.031, 0.459, 11.487], [6.226, 5.941, 5.749], [8.746, 0.332, 5.629], [5.275, 4.428, 9.236], [4.398, 6.661, 11.106], [8.416, 2.32, 7.402], [6.102, 0.924, 13.6], [4.098, 3.317, 9.435], [5.539, 1.998, 6.178], [4.389, 0.881, 5.908], [9.354, 8.973, 14.752], [10.376, 7.64, 10.152], [5.998, 10.433, 12.27], [3.386, 0.126, 6.949], [8.731, 3.073, 12.082], [0.622, 5.072, 9.932], [2.026, 5.938, 6.113], [8.748, 10.341, 11.709], [4.767, 9.645, 11.583], [7.694, 1.125, 9.626], [6.88, 1.986, 5.256], [7.811, 8.13, 5.491], [4.512, 8.522, 8.936], [0.859, 4.606, 8.408], [6.717, 8.17, 14.37], [8.934, 4.571, 12.728], [1.22, 8.806, 6.602], [0.196, 6.254, 10.968], [6.741, 3.672, 9.165], [9.922, 4.499, 5.865], [8.8, 5.603, 5.47], [1.813, 5.718, 7.713], [5.887, 7.891, 8.418], [0.201, 8.519, 15.627], [7.633, 5.248, 13.403], [5.117, 0.242, 14.698], [4.932, 5.23, 7.869], [3.539, 5.602, 5.647], [1.588, 9.641, 10.65], [2.344, 1.752, 10.546], [0.9, 5.006, 5.349], [4.778, 9.766, 9.974], [0.543, 9.022, 9.612], [7.757, 8.699, 10.061], [7.71, 0.739, 14.021], [4.967, 3.49, 5.954], [1.839, 7.519, 5.859], [10.26, 4.322, 13.647], [8.409, 1.913, 5.831], [7.998, 6.759, 7.706], [3.024, 1.074, 8.193], [6.206, 5.259, 21.229], [7.318, 3.509, 20.939], [2.358, 6.596, 13.816], [10.039, 0.007, 20.741], [0.338, 3.89, 16.765], [7.649, 1.76, 22.753], [10.452, 7.291, 16.663], [4.84, 1.756, 22.705], [10.038, 3.502, 20.737], [3.542, 0.006, 22.328], [0.839, 0.971, 12.453], [2.07, 0.006, 20.936], [7.32, 0.011, 20.939], [0.844, 3.288, 15.006], [0.955, 1.756, 21.218], [5.954, 4.916, 19.037], [0.956, 8.756, 21.22], [2.398, 8.757, 22.75], [2.397, 1.759, 22.744], [8.794, 3.506, 22.326], [0.956, 5.255, 21.219], [4.806, 3.105, 18.431], [7.006, 10.111, 16.579], [2.098, 5.07, 15.115], [6.207, 8.76, 21.227], [5.406, 7.561, 17.07], [9.991, 7.257, 18.629], [8.52, 5.993, 18.381], [4.79, 0.009, 20.745], [6.645, 6.163, 17.731], [8.752, 0.185, 15.752], [8.794, 0.009, 22.328], [7.651, 5.258, 22.755], [10.491, 10.488, 18.557], [10.092, 1.757, 22.697], [4.841, 5.258, 22.703], [2.068, 7.006, 20.937], [6.204, 1.76, 21.228], [3.764, 9.743, 16.595], [9.256, 5.765, 11.598], [3.543, 7.006, 22.329], [3.54, 3.506, 22.328], [7.206, 10.393, 18.535], [10.037, 7.005, 20.737], [4.84, 8.756, 22.7], [2.653, 7.111, 17.518], [2.397, 5.256, 22.749], [0.221, 9.939, 16.53], [6.82, 5.029, 16.228], [8.796, 7.007, 22.328], [7.65, 8.763, 22.754], [8.912, 1.073, 17.653], [1.914, 5.383, 17.305], [5.156, 2.804, 16.413], [4.789, 7.007, 20.744], [10.092, 5.255, 22.694], [4.789, 3.507, 20.745], [2.069, 3.508, 20.932], [10.092, 8.752, 22.696], [0.6, 1.773, 19.097], [0.998, 8.793, 19.103], [3.309, 4.319, 18.01], [0.638, 5.474, 18.958], [9.413, 1.404, 12.826], [1.136, 6.6, 12.188], [7.318, 7.01, 20.944], [3.871, 1.244, 16.166], [5.125, 8.657, 15.46], [8.897, 9.101, 18.647], [6.116, 8.897, 19.151], [9.905, 1.712, 14.797], [2.394, 2.098, 15.194], [3.693, 8.659, 18.633], [5.798, 2.47, 13.418], [5.641, 4.464, 14.485], [9.426, 3.493, 18.498], [4.029, 7.336, 14.533], [6.398, 1.712, 19.069], [3.645, 5.911, 12.289], [7.975, 7.917, 12.809], [3.686, 1.488, 18.13], [1.346, 8.142, 14.596]]}, "structure_after_r2SCAN": {"cell_angstrom": [10.5, 10.5, 28.0], "elements": "Si O Si Si Si O O O O Si O O Si O O O O O Si O O Si O O Si Si O Si O Si O O O O Si O O Si O Si O O O Si Si O Si Si Si O Si O O O Si O O O O O O O O Si O O O O O Si O O Hf O Hf O O O O O O Hf O O O Hf Hf O Hf O O Hf Hf Hf O O Hf O Hf O O Hf Hf Hf O Hf O O O Hf O O Hf Hf Hf O O O O O O Hf O O Hf O O O O O O O O O O Hf O O Hf Hf O O O O Nd O Nd Nd O O O Nd O O", "tags": "0000100111000100000111001101100111011011100001101100001110011011110010002212121222122121222221112111211221222211221221211221112222211111121111111111111111", "positions_angstrom": [[8.664, 9.329, 6.239], [10.185, 8.838, 6.178], [7.684, 6.596, 6.092], [7.259, 2.282, 8.518], [8.444, 10.267, 10.102], [2.057, 10.131, 6.16], [5.978, 1.662, 7.724], [5.397, 5.523, 10.438], [5.254, 8.069, 11.755], [2.813, 2.372, 9.118], [9.453, 3.037, 5.245], [3.985, 9.291, 7.635], [4.941, 5.082, 6.265], [9.893, 10.187, 9.378], [10.035, 4.465, 7.494], [1.264, 8.725, 8.224], [8.048, 9.364, 7.759], [1.68, 3.224, 8.291], [7.469, 8.053, 8.558], [3.404, 10.324, 12.161], [3.713, 7.394, 9.828], [2.048, 0.472, 11.476], [6.226, 5.941, 5.749], [8.746, 0.332, 5.629], [5.284, 4.431, 9.235], [4.472, 6.691, 11.15], [8.416, 2.32, 7.402], [6.013, 1.08, 13.52], [4.114, 3.314, 9.4], [5.539, 1.998, 6.178], [4.389, 0.881, 5.908], [9.123, 9.196, 14.41], [10.37, 7.688, 10.123], [5.98, 10.536, 12.231], [3.386, 0.126, 6.949], [8.827, 3.176, 11.988], [0.547, 5.082, 9.91], [2.026, 5.938, 6.113], [8.697, 10.331, 11.695], [4.787, 9.684, 11.562], [7.683, 1.128, 9.622], [6.88, 1.986, 5.256], [7.811, 8.13, 5.491], [4.512, 8.522, 8.936], [0.859, 4.606, 8.408], [6.565, 7.901, 14.4], [8.958, 4.671, 12.675], [1.22, 8.806, 6.602], [0.221, 6.314, 10.928], [6.754, 3.684, 9.147], [9.922, 4.499, 5.865], [8.8, 5.603, 5.47], [1.813, 5.718, 7.713], [5.887, 7.891, 8.418], [-0.155, 8.585, 15.357], [7.605, 5.271, 13.3], [5.095, 0.337, 14.636], [4.932, 5.23, 7.869], [3.539, 5.602, 5.647], [1.607, 9.676, 10.607], [2.406, 1.77, 10.558], [0.9, 5.006, 5.349], [4.776, 9.787, 9.951], [0.54, 9.062, 9.6], [7.76, 8.694, 10.052], [7.621, 1.02, 13.931], [4.967, 3.49, 5.954], [1.839, 7.519, 5.859], [10.276, 4.506, 13.594], [8.409, 1.913, 5.831], [7.998, 6.759, 7.706], [3.024, 1.074, 8.193], [6.201, 5.329, 21.001], [7.313, 3.579, 20.711], [2.311, 6.719, 13.781], [10.034, 0.077, 20.513], [0.425, 3.846, 16.605], [7.643, 1.83, 22.525], [9.79, 7.458, 16.354], [4.834, 1.826, 22.477], [10.033, 3.572, 20.509], [3.537, 0.076, 22.1], [0.822, 0.998, 12.383], [2.065, 0.076, 20.708], [7.314, 0.081, 20.711], [0.891, 3.317, 14.826], [0.949, 1.826, 20.99], [6.135, 5.054, 18.848], [0.951, 8.826, 20.993], [2.393, 8.827, 22.522], [2.392, 1.829, 22.516], [8.789, 3.576, 22.098], [0.951, 5.325, 20.991], [4.924, 3.318, 18.251], [6.988, 10.049, 16.391], [2.22, 5.099, 15.009], [6.202, 8.83, 20.999], [5.221, 7.385, 16.877], [10.253, 7.241, 18.299], [8.723, 5.942, 18.297], [4.785, 0.079, 20.517], [6.874, 6.331, 17.605], [8.658, 0.369, 15.611], [8.788, 0.079, 22.1], [7.645, 5.328, 22.527], [10.424, 10.558, 18.363], [10.087, 1.827, 22.469], [4.835, 5.328, 22.476], [2.063, 7.076, 20.709], [6.199, 1.83, 21.0], [3.95, 9.878, 16.824], [9.277, 5.934, 11.615], [3.537, 7.076, 22.101], [3.535, 3.576, 22.1], [7.17, 10.383, 18.365], [10.032, 7.075, 20.509], [4.835, 8.826, 22.472], [1.842, 7.157, 17.265], [2.392, 5.326, 22.522], [0.029, 9.981, 16.271], [6.945, 5.079, 16.206], [8.791, 7.077, 22.101], [7.645, 8.833, 22.526], [8.813, 1.207, 17.475], [1.948, 5.224, 17.168], [5.199, 2.885, 16.231], [4.784, 7.077, 20.516], [10.087, 5.325, 22.466], [4.784, 3.577, 20.517], [2.064, 3.578, 20.704], [10.087, 8.822, 22.469], [0.556, 1.844, 18.875], [1.019, 8.925, 18.891], [3.652, 4.848, 17.886], [0.678, 5.332, 18.81], [9.39, 1.458, 12.726], [1.336, 6.592, 11.998], [7.313, 7.08, 20.716], [3.853, 1.346, 16.164], [5.136, 8.787, 15.428], [8.882, 9.182, 18.503], [6.073, 8.866, 18.897], [9.905, 1.835, 14.63], [2.403, 2.095, 15.072], [3.647, 8.226, 18.459], [5.64, 2.598, 13.316], [5.674, 4.543, 14.453], [9.428, 3.601, 18.344], [3.706, 7.946, 14.388], [6.346, 1.774, 18.832], [3.826, 6.019, 12.439], [7.834, 7.926, 12.745], [3.49, 2.005, 17.973], [0.967, 8.04, 14.379]]}, "notes_on_the_results": {"known_limit": "Where our DFT code holds a lanthanide's 4f shell in the core, it uses pslibrary's PAW files with an added f projector. That projector was set by agreement with VASP, so a repeat in VASP isn't wholly independent. "}, "run_times": ["melt and quench of 2 cells with the learned potential PET-MAD, 64 runs (154 atoms): 2,499 to 5,071 s each on 4 vCPUs (AMD EPYC, Intel Xeon).", "r²SCAN relaxation in our DFT code, 127 runs (154 atoms): 107 to 627 s each on 16 vCPUs (AMD EPYC, Intel Xeon).", "HSE06 single point in our DFT code, 4 runs (154 atoms): 523 to 857 s each on 16 vCPUs (AMD EPYC, Intel Xeon)."]}